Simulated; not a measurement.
{"material": "amorphous Ta₅₅La₂₅Ti₂₀ oxide", "family": "optical oxide films and glasses", "design": {"base": "Ta", "second": "Ti", "second_percent": 20, "third": "La", "third_percent": 25, "fourth": null, "fourth_percent": 0}, "nominal_atomic_percent": {"La": 7.94, "O": 68.25, "Ta": 17.46, "Ti": 6.35}, "method": "One cell of this glass, which learned potentials quenched from the melt and DFT then relaxed. One cell's values scatter about the glass's. Springs kept the hot anions from pairing. So fast a quench leaves more disorder than a real glass has, and the composition may really crystallise or unmix. VASP then calculated the cells in r²SCAN+rVV10 at one k-point, without spin. A cell counts as relaxed if no force is over 0.15 eV/Å. A learned potential proposes how the ions follow a strain or a field, and directions in which it slides are pinned. That can leave one cell's modulus a fifth too high. The moduli are Voigt's averages, an upper bound. Neighbours are counted within 1.32 times the cation's usual distance to its three nearest anions, and their means are over the cations. The mean bond length averages each kind of bond's median. The formation energy is from the elements' crystals and molecules, whose runs had their own cutoff and k-meshes, with no correction. The electrons' responses are plain r²SCAN's. The spectrum is of independent electrons on a finer mesh, with the empty bands raised by HSE06's shift. Tauc's line is fitted where α is 30,000 to 200,000 per cm, and no gap is given where it ends well below the cells' lowest transitions. The index is at 633 nm, from ε∞ in a finite field, with that spectrum's dispersion.", "check_against_measurements": {"summary": "Against measurements on dense films and bulk glasses of oxides and oxynitrides, this method's mean error, and its root-mean-square error in a change, were: density 1% low and 5% (45 cases); Young's modulus 18% low and 21% (29 cases); index 1% high and 3% (34 cases); dielectric constant κ 3% low and 37% (76 cases); Tauc gap 13% low and 23% (31 cases, and 1 with no value). Over amorphous materials of all sorts, they were 1% high and 2% for 50 bond lengths, and 1% high and 13% for 53 coordination numbers. No formation energy or thermal conductivity was compared.", "properties": {"density": {"bar": "met", "least_change_taken_as_resolved": "12%"}, "Young's modulus": {"bar": "missed, with an error in a change of 21% (23% among films), against a bar of 11% and 64% for predicting no change", "least_change_taken_as_resolved": "26%"}, "refractive index": {"bar": "missed, with an error in a change of 4.1% among films, against a bar of 3.5% and 19% for predicting no change", "least_change_taken_as_resolved": "7%"}, "dielectric constant κ": {"bar": "missed, with an error in a change of 37% (45% among films), against a bar of 15% and 90% for predicting no change", "least_change_taken_as_resolved": "57%"}, "Tauc gap": {"bar": "missed, with an error in a change of 23%, against a bar of 9% and 39% for predicting no change", "least_change_taken_as_resolved": "26%"}, "mean bond length": {"bar": "missed, with an error in a change of 2.7% among films, against a bar of 2% and 22% for predicting no change", "least_change_taken_as_resolved": "4%"}, "mean coordination number": {"bar": "missed, with an error in a change of 13% (15% among films), against a bar of 10% and 69% for predicting no change", "least_change_taken_as_resolved": "17%"}}}, "atoms_in_the_cell": {"La": 8, "O": 71, "Ta": 18, "Ti": 7}, "density_g_per_cm3": 6.842, "youngs_modulus_gpa": 103.164, "mean_coordination": 6.212, "mean_bond_length_angstrom": 2.129, "formation_energy_ev_per_atom": -3.295, "static_dielectric_constant": 21.76, "refractive_index": 2.143, "tauc_gap_ev": 4.466, "bulk_modulus_gpa": 89.285, "shear_modulus_gpa": 39.453, "electronic_dielectric_constant": 4.41, "hse06_gap_between_levels_at_gamma_ev": 4.407, "failures": [], "structure_from_the_learned_potential": {"cubic_cell_side_angstrom": 11.283, "positions_angstrom": {"La": [[6.798, 10.953, 6.914], [0.828, 10.656, 9.405], [2.417, 3.196, 3.319], [2.838, 10.507, 5.155], [3.718, 5.266, 0.856], [0.355, 5.43, 9.62], [6.803, 7.864, 0.103], [9.414, 1.132, 3.605]], "O": [[1.415, 4.866, 4.845], [7.768, 5.591, 2.574], [11.043, 7.833, 8.679], [8.324, 8.203, 9.824], [8.441, 10.979, 5.207], [7.237, 3.036, 10.62], [7.581, 2.942, 3.15], [0.229, 9.602, 6.678], [3.604, 5.013, 7.401], [8.288, 3.418, 7.943], [2.78, 5.882, 9.921], [5.08, 10.031, 0.447], [9.958, 4.12, 1.418], [4.643, 1.256, 10.257], [5.94, 4.032, 1.534], [10.365, 5.996, 3.273], [4.074, 3.615, 9.925], [4.5, 10.122, 7.014], [1.058, 5.877, 7.369], [8.786, 9.563, 7.417], [6.445, 4.065, 5.369], [4.809, 0.673, 5.166], [8.083, 8.509, 4.803], [4.06, 7.931, 1.645], [10.03, 7.588, 6.236], [1.969, 0.942, 3.727], [6.414, 6.503, 4.519], [6.67, 8.453, 2.509], [10.22, 9.203, 3.864], [10.442, 9.635, 11.065], [5.855, 9.71, 9.282], [9.85, 2.496, 5.636], [1.909, 1.391, 9.385], [7.544, 7.116, 7.221], [9.01, 1.725, 1.16], [0.751, 7.976, 2.443], [4.698, 5.739, 3.015], [1.863, 5.428, 2.36], [8.151, 5.686, 11.198], [1.607, 8.7, 0.124], [1.133, 3.414, 10.867], [3.176, 3.016, 5.695], [9.197, 7.878, 1.602], [6.231, 4.595, 8.917], [8.762, 5.112, 5.52], [9.293, 5.833, 8.702], [1.781, 0.53, 6.809], [6.237, 1.071, 1.026], [3.227, 9.79, 9.917], [6.697, 0.986, 8.981], [7.9, 10.698, 10.981], [2.375, 8.509, 7.652], [5.049, 2.504, 7.515], [4.851, 3.171, 3.746], [1.381, 7.517, 5.099], [4.83, 7.304, 8.268], [10.75, 0.93, 10.876], [10.558, 0.628, 8.06], [3.204, 2.931, 1.169], [0.542, 2.169, 1.925], [2.417, 0.317, 0.465], [8.517, 10.585, 2.224], [5.255, 6.307, 10.723], [10.932, 6.525, 0.29], [10.998, 10.992, 2.027], [2.585, 10.095, 2.449], [7.059, 1.825, 5.928], [0.791, 3.165, 7.239], [9.844, 3.699, 10.155], [4.337, 8.673, 4.498], [10.908, 0.172, 5.183]], "Ta": [[8.202, 4.574, 9.665], [0.832, 6.461, 3.531], [7.191, 2.583, 1.224], [2.042, 4.347, 6.533], [4.448, 5.599, 9.052], [5.197, 7.627, 3.334], [0.134, 1.334, 6.665], [4.119, 9.04, 8.44], [10.815, 2.712, 0.359], [3.228, 9.511, 0.788], [5.115, 2.436, 5.531], [0.761, 7.773, 6.897], [2.945, 2.08, 10.725], [6.317, 4.607, 3.452], [8.257, 3.383, 6.139], [9.813, 9.696, 5.633], [6.159, 11.183, 10.548], [9.097, 7.809, 8.251]], "Ti": [[8.027, 6.809, 5.557], [9.316, 5.787, 1.649], [8.588, 8.958, 2.98], [11.204, 8.198, 0.824], [5.67, 2.647, 9.151], [1.377, 0.346, 2.113], [9.583, 11.031, 0.576]]}}, "structure_relaxed_by_dft": {"cubic_cell_side_angstrom": 11.232, "positions_angstrom": {"La": [[6.773, 10.908, 6.879], [0.81, 10.545, 9.246], [2.402, 3.192, 3.298], [2.815, 10.449, 5.172], [3.702, 5.28, 0.831], [0.363, 5.355, 9.535], [6.771, 7.871, 0.132], [9.367, 1.145, 3.57]], "O": [[1.409, 4.859, 4.819], [7.706, 5.602, 2.566], [11.017, 7.817, 8.667], [8.341, 8.151, 9.83], [8.399, 10.947, 5.168], [7.202, 3.007, 10.554], [7.557, 2.955, 3.151], [0.225, 9.601, 6.7], [3.65, 4.982, 7.301], [8.261, 3.387, 7.889], [2.764, 5.844, 9.83], [5.066, 9.964, 0.46], [9.815, 4.053, 1.412], [4.644, 1.247, 10.211], [5.908, 4.043, 1.512], [10.304, 5.937, 3.264], [4.054, 3.592, 9.844], [4.488, 10.142, 6.997], [1.124, 5.881, 7.336], [8.756, 9.53, 7.399], [6.387, 4.053, 5.366], [4.822, 0.633, 5.092], [8.031, 8.49, 4.828], [4.038, 7.901, 1.658], [10.016, 7.56, 6.239], [1.952, 0.949, 3.749], [6.345, 6.467, 4.521], [6.637, 8.403, 2.536], [10.177, 9.102, 3.883], [10.431, 9.572, 10.995], [5.849, 9.638, 9.262], [9.863, 2.536, 5.574], [1.899, 1.317, 9.376], [7.493, 7.105, 7.218], [8.971, 1.683, 1.129], [0.7, 7.951, 2.409], [4.632, 5.711, 3.024], [1.839, 5.42, 2.322], [8.104, 5.652, 11.141], [1.627, 8.588, 0.109], [1.138, 3.367, 10.806], [3.144, 2.947, 5.66], [9.159, 7.835, 1.59], [6.215, 4.578, 8.864], [8.707, 5.116, 5.478], [9.274, 5.8, 8.646], [1.746, 0.534, 6.83], [6.219, 1.079, 1.033], [3.216, 9.764, 9.892], [6.7, 0.961, 8.952], [7.875, 10.597, 10.961], [2.36, 8.56, 7.609], [5.041, 2.443, 7.468], [4.823, 3.148, 3.705], [1.378, 7.53, 5.057], [4.791, 7.284, 8.154], [10.708, 0.903, 10.812], [10.448, 0.682, 8.004], [3.188, 2.946, 1.15], [0.523, 2.16, 1.944], [2.475, 0.312, 0.533], [8.475, 10.516, 2.231], [5.234, 6.326, 10.631], [10.855, 6.425, 0.268], [10.926, 10.943, 2.03], [2.514, 10.007, 2.473], [7.052, 1.816, 5.854], [0.805, 3.183, 7.284], [9.803, 3.659, 10.101], [4.283, 8.635, 4.531], [10.859, 0.174, 5.159]], "Ta": [[8.165, 4.546, 9.603], [0.816, 6.443, 3.507], [7.168, 2.603, 1.222], [2.063, 4.323, 6.496], [4.445, 5.592, 8.971], [5.125, 7.606, 3.332], [0.118, 1.384, 6.636], [4.119, 9.029, 8.405], [10.754, 2.674, 0.355], [3.191, 9.503, 0.77], [5.092, 2.402, 5.48], [0.766, 7.747, 6.863], [2.938, 2.088, 10.668], [6.271, 4.613, 3.448], [8.228, 3.377, 6.078], [9.78, 9.684, 5.63], [6.144, 11.141, 10.528], [9.073, 7.769, 8.235]], "Ti": [[7.939, 6.791, 5.547], [9.26, 5.754, 1.629], [8.54, 8.901, 2.985], [11.148, 8.117, 0.77], [5.661, 2.615, 9.104], [1.378, 0.318, 2.145], [9.557, 10.958, 0.574]]}}, "run_times": ["melt and quench on the learned potential PET-MAD-S 1.6 (with VASP's single points, to correct its pressure), 6 runs (100 to 104 atoms): 5,820 to 10,568 s each on 4 vCPUs (AMD EPYC, Intel Xeon).", "r²SCAN+rVV10 relaxation in VASP, 6 runs (100 to 104 atoms): 832 to 3,554 s each on 16 vCPUs (AMD EPYC, Intel Xeon).", "r²SCAN response to a field in VASP, 4 runs (101 to 104 atoms): 2,796 to 4,347 s each on 16 vCPUs (AMD EPYC, Intel Xeon).", "r²SCAN response to a field in VASP (again, by damped steps, as the Born charges had missed their sum rule) (101 atoms): 3,078 s on 16 vCPUs (Intel Xeon).", "r²SCAN+rVV10 force constants in VASP, 4 runs (101 to 104 atoms): 1,143 to 2,572 s each on 16 vCPUs (AMD EPYC, Intel Xeon).", "r²SCAN+rVV10 elastic constants in VASP, 6 runs (100 to 104 atoms): 1,655 to 3,079 s each on 16 vCPUs (AMD EPYC).", "HSE06 levels in VASP, 4 runs (101 to 104 atoms): 238 to 587 s each on 16 vCPUs (AMD EPYC, Intel Xeon).", "r²SCAN optical spectrum in VASP, 4 runs (101 to 104 atoms): 1,203 to 1,486 s each on 16 vCPUs (AMD EPYC, Intel Xeon)."]}